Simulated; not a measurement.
{"formula": "SrAu5Ge2", "space_group": "Immm", "property": "optical response and colour of a metal", "method": {"name": "r²SCAN", "program": "dft", "known_error": "In our tests on 21 metals, its reflectance near 633 nm missed the measured one by 4 percentage points in the median, but by 19 to 28 in copper, TiN and AuAl₂, and in an earlier test by 38 in VN."}, "notes": ["The spectrum is that of independent particles, without local fields or spin–orbit coupling. The free electrons' damping isn't calculated, but taken as 0.1 eV. The transitions between bands are smeared by 0.1 eV, and their lifetimes, which would smooth peaks and dips, are left out.", "A reflectance is a flat surface's at normal incidence, and the colour is that of its mirror reflection in daylight. They and ε are means over polarisations. The film is free-standing and has that mean ε, and the sunlight is AM1.5G. The sphere is far smaller than the wavelength, and a value for a range is a mean over photon energy.", "r²SCAN puts the filled d bands of Au too high, so any transitions from them begin too low, in a true metal by some tenths of an eV.", "The lowest plasmon is taken as the first energy at which ε₁ rises through zero with an ε₂ under 2, or under 5 if that zero is sharp. The strongest peak of energy loss can lie far higher. Over 8 eV ε₁ often grazes zero, so the plasmon can be many eV wide, and another zero could have counted. Its energy hasn't been tested against measurement."], "structure": {"cell": {"a": 4.449, "b": 7.242, "c": 10.236}, "sites": [["Sr", "2a", 0, 0, 0], ["Au", "2d", 0.5, 0, 0.5], ["Au", "8l", 0, 0.1957, 0.3601], ["Ge", "4j", 0.5, 0, 0.2524]], "relaxed_in": "r²SCAN", "starting_structure": "a calculated one from the Alexandria database"}, "values": {"unscreened_plasma_energy_of_free_electrons_eV": 4.69, "least_unscreened_plasma_energy_over_polarisations_eV": 4.52, "polarisation_of_plasmon_and_onset": "none, as they are those of the mean ε", "lowest_plasmon_eV": 11.78, "interband_onset_eV": null, "reflectance_percent": {"450 nm": 48, "550 nm": 59, "633 nm": 59, "650 nm": 58}, "permittivity_at_633_nm": {"ε1": -3.4, "ε2": 21}, "interband_ε2": {"0.5 eV": 38, "0.75 eV": 36, "1 eV": 36, "1.25 eV": 23, "1.5 eV": 18, "2 eV": 21, "3 eV": 10, "5 eV": 6.2}, "plasmonic_quality_−ε1/ε2_at_633_nm": 0.16, "colour_CIELAB": {"L*": 81, "a*": -1, "b*": 10, "C*": 10}, "sunlight_absorbed_by_an_opaque_piece_percent": 40, "daylight_through_a_10_nm_film_percent": 27, "width_of_hyperbolic_range_eV": 0.0, "absorption_of_a_small_sphere_in_water_um2_per_um3": {"400 to 700 nm": 20, "700 to 1350 nm": 5.9}, "mean_interband_ε2_from_800_to_2500_nm": 30}, "ground_state": {"method": "r²SCAN", "program": "dft", "energy_above_hull_meV_per_atom": 46, "magnetic_order": "none"}, "notes_on_the_results": {"notes": ["The free electrons' plasma energy is 4.69 eV (4.6 along a, 5.0 along b and 4.5 along c). The mean ε₁ first rises through zero at 8.01 eV, but with an ε₂ of 3.2 that is too damped to count as a plasmon. With such a loss a zero counts only if its width is under a fifth of its energy, and this one's width is 6.03 eV. The lowest zero that is sharp, or has little loss, is the plasmon at 11.78 eV.", "The mean ε₂ of the transitions between bands is already over 1 at 0.3 eV, the lowest energy that is looked at, so no onset is given. A clear window, in which it stays under 1 just above the plasmon, is looked for only where the plasmon lies under 5 eV.", "At 633 nm, depending on the polarisation, it reflects 58% along a, 60% along b and 58% along c, a contrast of 3 points by the unrounded values.", "The absorption of a small sphere of it in water has no strong, clear peak between 0.5 and 5 eV, but rises to 74 μm² per μm³ by 5 eV. The sphere's plasmon needs ε₁ near −3.5 and a small ε₂.", "From 2.48 eV to 3.37 eV, ε₁ is negative for one polarisation and positive for another, and that is the widest of several such stretches. But to count as hyperbolic it has to be larger in size than ε₂ in both, and no such range is 0.05 eV wide. Within that stretch it comes nearest at 2.84 eV, where ε is 3.2 + 11i along a, −1.9 + 10i along b and −5.6 + 11i along c."]}, "run_times": {"this_property": ["r²SCAN single point with independent-particle optics (8 atoms, 360 k-points, 122 bands, k·p interpolation between the k-points): 1.7 min on 4 vCPUs (AMD EPYC)."]}}